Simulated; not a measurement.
{"formula": "C18H14ClF3O2", "space_group": "P2_1", "property": "orbital make-up of the electronic states", "method": {"name": "r²SCAN+rVV10, with Löwdin's projections of the states", "program": "our DFT code", "known_error": "In our tests on 61 crystals, our DFT code and VASP agreed within 0.05 eV on a centre and 1 point on a share nine times in ten, but another choice of orbitals often changes a share by 10 to 60% of itself, and typically moves a centre by 0.1 eV, or by 0.3 for an early metal's d and 0.7 for a metal's p."}, "notes": ["Our DFT code projects the states on free atoms' orbitals, made orthogonal by Löwdin's method, and our own script averages over energy, so counts and shares are approximate.", "A shell's centre is the mean energy of the middle 80% of its filled states, over all its element's atoms, and its marks are the means around their 10% and 90% points. Its count includes its share of the bonds, so a formally empty shell has one too.", "What a shell has below the lowest energy that is counted, as in the 2s bands of N, O and F, is left out, so its count can be short.", "Energies are from the valence-band top, and states are counted down to −12 eV. A shell may have gaps between its marks, so its centre is a mean and needn't be a level. Weight in a distant band can pull a mark far out, and the centre too.", "The shares of the highest filled and the lowest empty state are means over any states that are degenerate with them. Those within 0.3 eV can differ, since a flatter band nearby can outweigh that state.", "The rest of the states lies in shells that aren't named, such as most elements' outer s, or in no orbital, as between the atoms.", "The remaining notes are on the crystal's structure and ground state.", "In a crystal of molecules, the gap in r²SCAN+rVV10 was typically 35 to 45% narrower than by G₀W₀ in our tests."], "structure": {"cell": {"a": 6.119, "b": 7.292, "c": 17.195, "beta": 94.47}, "sites": [["C", "2a", 0.0061, 0, 0.4324], ["C", "2a", -0.0057, 0.4675, 0.7133], ["C", "2a", 0.0529, 0.7857, 0.2469], ["C", "2a", 0.0732, 0.6329, 0.9158], ["C", "2a", 0.0865, 0.6278, 0.7688], ["C", "2a", 0.0961, 0.4834, 0.4986], ["C", "2a", 0.0979, 0.4397, 0.638], ["C", "2a", 0.1477, 0.1955, 0.2424], ["C", "2a", 0.1734, 0.6042, 0.9903], ["C", "2a", 0.182, 0.5872, 0.8503], ["C", "2a", 0.2319, 0.7603, 0.7269], ["C", "2a", 0.3037, 0.4056, 0.5007], ["C", "2a", 0.3065, 0.3618, 0.6387], ["C", "2a", 0.3842, 0.531, 0.0013], ["C", "2a", 0.3912, 0.5107, 0.8609], ["C", "2a", 0.4099, 0.3443, 0.5702], ["C", "2a", 0.4976, 0.5052, 0.0809], ["C", "2a", 0.4901, 0.4829, 0.9351], ["H", "2a", 0.0154, 0.5311, 0.4439], ["H", "2a", 0.0885, 0.1946, 0.0908], ["H", "2a", 0.0873, 0.6428, 0.0407], ["H", "2a", 0.1671, 0.062, 0.4332], ["H", "2a", 0.154, 0.8024, 0.6703], ["H", "2a", 0.2635, 0.8808, 0.7633], ["H", "2a", 0.4091, 0.5714, 0.1258], ["H", "2a", 0.3883, 0.6961, 0.7177], ["H", "2a", 0.3463, 0.9249, 0.0577], ["H", "2a", 0.3919, 0.3156, 0.6927], ["H", "2a", 0.3362, 0.061, 0.9166], ["H", "2a", 0.4283, 0.7844, 0.4292], ["H", "2a", 0.4882, 0.8597, 0.9044], ["H", "2a", 0.4791, 0.4748, 0.8107], ["O", "2a", 0.2168, 0.0626, 0.2963], ["O", "2a", 0.2541, 0.319, 0.2208], ["Cl", "2a", 0.4341, 0.3811, 0.4153], ["F", "2a", 0.1302, 0.1929, 0.7753], ["F", "2a", 0.1635, 0.8112, 0.1833], ["F", "2a", 0.1777, 0.6786, 0.2961]], "relaxed_in": "r²SCAN+rVV10", "starting_structure": "a measured one from the Crystallography Open Database"}, "values": {"filled_shells": {"C 2p": {"electrons_per_atom": 2.7, "centre_eV": -4.77, "lower_mark_eV": -9.5, "upper_mark_eV": -1.0}, "H 1s": {"electrons_per_atom": 0.7, "centre_eV": -5.23, "lower_mark_eV": -10.0, "upper_mark_eV": -2.7}, "O 2p": {"electrons_per_atom": 4.5, "centre_eV": -4.47, "lower_mark_eV": -8.6, "upper_mark_eV": -1.5}, "Cl 3p": {"electrons_per_atom": 5.1, "centre_eV": -3.14, "lower_mark_eV": -6.5, "upper_mark_eV": -1.3}, "F 2p": {"electrons_per_atom": 5.2, "centre_eV": -6.38, "lower_mark_eV": -10.0, "upper_mark_eV": -4.5}}, "shares_within_0.3_eV_of_the_valence_band_top_percent": {"C 2p": 91, "H 1s": 5, "Cl 3p": 1, "O 2p": 1, "the rest": 1}, "shares_within_0.3_eV_of_the_conduction_band_bottom_percent": {"C 2p": 89, "Cl 3p": 2, "H 1s": 1, "the rest": 8}, "shares_of_the_highest_filled_state_percent": {"C 2p": 92, "H 1s": 4, "O 2p": 1, "Cl 3p": 1, "the rest": 1}, "shares_of_the_lowest_empty_state_percent": {"C 2p": 90, "H 1s": 1, "the rest": 8}}, "ground_state": {"method": "r²SCAN+rVV10", "program": "our DFT code", "energy_above_hull_meV_per_atom": 232, "magnetic_order": "none"}, "notes_on_the_results": {"notes": ["The remaining notes are on the crystal's structure and ground state.", "Its volume ends 6% smaller than in the measured structure from which it began. The calculation leaves out thermal and zero-point expansion."]}, "run_times": {"this_property": ["Our DFT code, r²SCAN+rVV10 single point with density of states (76 atoms, 48 k-points, 288-point k-mesh for the density of states): 6.8 min on 16 vCPUs (Intel Xeon)."]}}